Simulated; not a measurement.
{"formula": "RhSbTe", "space_group": "P2_13", "property": "orbital make-up of the electronic states", "method": {"name": "r²SCAN, with Löwdin's projections of the states", "program": "our DFT code", "known_error": "In our tests on 61 crystals, our DFT code and VASP agreed within 0.05 eV on a centre and 1 point on a share nine times in ten, but another choice of orbitals often changes a share by 10 to 60% of itself, and typically moves a centre by 0.1 eV, or by 0.3 for an early metal's d and 0.7 for a metal's p."}, "notes": ["Our DFT code projects the states on free atoms' orbitals, made orthogonal by Löwdin's method, and our own script averages over energy, so counts and shares are approximate.", "A shell's centre is the mean energy of the middle 80% of its filled states, over all its element's atoms, and its marks are the means around their 10% and 90% points. Its count includes its share of the bonds, so a formally empty shell has one too.", "Energies are from the valence-band top, and states are counted down to −12 eV, or −17 for Sb 5s, Sb 5p, Te 5s and Te 5p. A shell may have gaps between its marks, so its centre is a mean and needn't be a level. Weight in a distant band can pull a mark far out, and the centre too.", "The shares of the highest filled and the lowest empty state are means over any states that are degenerate with them. Those within 0.3 eV can differ, since a flatter band nearby can outweigh that state.", "The rest of the states lies in shells that aren't named, such as most elements' outer s, or in no orbital, as between the atoms. Most metals' empty p shells aren't projected on, so their neighbours' counts and shares take in part of that weight.", "These states are calculated without spin–orbit coupling, which would split Sb 5p and Te 5p."], "caution": "The crystal's structure or ground state is in some doubt; see the notes after the results.", "values": {"filled_shells": {"Rh 4d": {"electrons_per_atom": 8.4, "centre_eV": -2.54, "lower_mark_eV": -4.6, "upper_mark_eV": -1.3}, "Sb 5s": {"electrons_per_atom": 1.7, "centre_eV": -9.14, "lower_mark_eV": -11.2, "upper_mark_eV": -4.9}, "Sb 5p": {"electrons_per_atom": 3.1, "centre_eV": -3.07, "lower_mark_eV": -6.7, "upper_mark_eV": -0.7}, "Te 5s": {"electrons_per_atom": 1.8, "centre_eV": -11.72, "lower_mark_eV": -12.8, "upper_mark_eV": -6.8}, "Te 5p": {"electrons_per_atom": 4.1, "centre_eV": -3.49, "lower_mark_eV": -6.3, "upper_mark_eV": -0.8}}, "shares_within_0.3_eV_of_the_valence_band_top_percent": {"Te 5p": 41, "Sb 5p": 36, "Rh 4d": 14, "Sb 5s": 2, "Te 5s": 1, "the rest": 6}, "shares_within_0.3_eV_of_the_conduction_band_bottom_percent": {"Rh 4d": 49, "Te 5p": 19, "Sb 5p": 17, "Sb 5s": 8, "Te 5s": 5, "the rest": 3}, "shares_of_the_highest_filled_state_percent": {"Te 5p": 44, "Sb 5p": 38, "Rh 4d": 10, "Sb 5s": 1, "Te 5s": 1, "the rest": 6}, "shares_of_the_lowest_empty_state_percent": {"Rh 4d": 57, "Te 5p": 14, "Sb 5p": 13, "Sb 5s": 9, "Te 5s": 5, "the rest": 2}}, "structure": {"cell": {"a": 6.448}, "sites": [["Rh", "4a", 0.0021, 0.0021, 0.0021], ["Sb", "4a", 0.6266, 0.6266, 0.6266], ["Te", "4a", 0.3738, 0.3738, 0.3738]], "relaxed_in": "r²SCAN", "starting_structure": "a calculated one from the Materials Project"}, "ground_state": {"method": "r²SCAN", "program": "our DFT code", "energy_above_hull_meV_per_atom": 0, "magnetic_order": "none"}, "notes_on_the_results": {"notes": ["The remaining notes are on the crystal's structure and ground state.", "Without spin–orbit coupling, a narrow gap in r²SCAN of a compound of Sb, Te, Hg or Tl can be too wide as well as too narrow."]}, "run_times": {"this_property": ["Our DFT code, r²SCAN single point with density of states (12 atoms, 5×5×5 k-mesh, 9×9×9 k-mesh for the density of states): 21 s on 16 vCPUs (AMD EPYC)."]}}